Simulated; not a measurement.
{"formula": "WC", "space_group": "P-6m2", "property": "electric field gradients and quadrupole couplings", "method": {"name": "r²SCAN", "program": "dft", "known_error": "In our tests on 74 crystals, 83 quadrupole couplings of various elements lay typically 10% from the measured ones, and within 25% four times in five, though small ones can be far off."}, "notes": ["The gradients are for atoms at rest. Vzz is the tensor's principal value of largest size.", "Spin–orbit coupling is left out, which can move the gradients at and beside W. In our tests it moved some heavy elements' by next to nothing, and Bi's in Bi₂Se₃ by over half.", "We haven't compared a gradient at W with measurement, so the known error doesn't cover it."], "caution": "Some of these results are doubtful; see the notes after them.", "structure": {"cell": {"a": 2.912, "c": 2.836}, "sites": [["W", "1a", 0, 0, 0], ["C", "1d", "1/3", "2/3", 0.5]], "relaxed_in": "r²SCAN", "starting_structure": "a measured one from the Crystallography Open Database"}, "values": {"sites": {"W": {"Vzz_1e21_V_per_m2": -13.6, "asymmetry": 0.0}, "C": {"Vzz_1e21_V_per_m2": 0.04, "asymmetry": 0.0, "Vzz_axis": "along c"}}}, "ground_state": {"method": "r²SCAN", "program": "dft", "energy_above_hull_meV_per_atom": 0, "magnetic_order": "none"}, "notes_on_the_results": {"notes": ["By Löwdin's projections, C's p orbital along the axis of Vzz holds 1.16 electrons, and the two across it 1.14 each on average. These counts move charge from anions to cations, so they compare only between sites with like neighbours, and to about 0.03 electron. So small an imbalance says little about the gradient.", "At W, a coarser mesh of k-points may change the gradient by up to a quarter, or by 0.04 × 10²¹ V/m² where it is small."]}, "run_times": {"this_property": ["r²SCAN single point with electric field gradients, 2 runs (2 atoms): 8 s (22,736 k-points) and 24 s (56,316 k-points) on 4 vCPUs (AMD EPYC).", "r²SCAN single point (2 atoms, 23×23×23 k-mesh): 6 s on 4 vCPUs (AMD EPYC).", "Together these used 2.5 vCPU-minutes."]}}